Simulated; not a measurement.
{"formula": "Ca2Rh2Zn", "space_group": "Immm", "property": "plasma frequency and Fermi velocity", "method": {"name": "r²SCAN", "program": "The DFT code and BoltzTraP2 26.3.1", "known_error": "In our tests on 28 metals, its plasma frequencies missed the measured ones by 13% in the median and were mostly too high, most of all in the magnets Fe and FeSn, at 1.7 and 2.6 times the measured."}, "notes": ["BoltzTraP2 interpolated the bands from 2325 irreducible k-points. The sums over the Fermi surface are at 300 K, without spin–orbit coupling. The plasma frequency is Drude's, unscreened. All electrons are taken to have one mean free path λ, which isn't calculated. Correlations that make electrons heavier are left out."], "values": {"plasma_frequency_eV": 4.05, "rms_fermi_velocity_1e5_m_per_s": 5.56, "resistivity_times_mean_free_path_1e-16_ohm_m2": 17.7, "lowest_plasma_frequency_eV": 3.01, "highest_plasma_frequency_eV": 4.78, "resistivity_times_mean_free_path_along_best_axis_1e-16_ohm_m2": 13.7, "resistivity_times_mean_free_path_along_worst_axis_1e-16_ohm_m2": 28.1}, "structure": {"cell": {"a": 4.08, "b": 5.67, "c": 8.664}, "sites": [["Ca", "4i", 0, 0, 0.2968], ["Rh", "4g", 0, 0.2649, 0], ["Zn", "2b", 0, 0.5, 0.5]], "relaxed_in": "r²SCAN", "starting_structure": "a calculated one from the Open Quantum Materials Database"}, "ground_state": {"method": "r²SCAN", "program": "dft", "energy_above_hull_meV_per_atom": 0, "magnetic_order": "none"}, "notes_on_the_results": {"notes": ["The plasma frequency is 4.78 eV along b, 4.16 along a and 3.01 along c, with a root mean square of 4.05. On their own k-mesh, these sums have 0.41 states per eV and atom at the Fermi level.", "The resistivity times λ is 13.7 × 10⁻¹⁶ Ω m² along b, 16.3 along a and 28.1 along c, with a harmonic mean of 17.7."]}, "run_times": {"this_property": ["r²SCAN single point with band energies, 5 runs (5 atoms, 576 k-points): from 16 s (bands at 136 k-points) to 25 s (bands at 331 k-points) on 4 vCPUs (AMD EPYC), summing to 1.8 min.", "r²SCAN single point with band energies, 2 runs (5 atoms, 576 k-points): 12 s (bands at 911 k-points) and 24 s (bands at 2,325 k-points) on 16 vCPUs (AMD EPYC).", "BoltzTraP2, band interpolation and Boltzmann transport, 4 runs (5 atoms, 5 bands): from 10 s (136 irreducible k-points) to 44 s (2,325 irreducible k-points) on 4 vCPUs (AMD EPYC), summing to 76 s.", "Together these used 22 vCPU-minutes."]}}